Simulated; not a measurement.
{"formula": "CsKHg2Sb2", "space_group": "P-3m1", "property": "Mössbauer parameters", "of": {"nucleus": "121Sb"}, "method": {"name": "r²SCAN+rVV10", "program": "our DFT code", "known_error": "In our tests its isomer shifts missed 16 measured ones by 0.5 mm/s on average, and its quadrupole couplings missed 83 measured ones of various elements, three of them Sb's, by 10% in the median."}, "notes": ["The parameters are for atoms at rest. Velocities are for the γ ray of 37.13 keV. The coupling is eQVzz, for the ground level's tabulated quadrupole moment Q of −543 mb (Stone, IAEA, INDC(NDS)-0833, 2021).", "The isomer shift is against InSb, from the density at the nucleus by a straight line that is fitted to the measured shifts of 16 sites. In our tests that line put InSb itself at +0.47 mm/s, and not at zero. How well it ranks similar crystals hasn't been tested.", "Spin–orbit coupling is left out, which can move the gradients at and beside Hg and Sb. In our tests it moved some heavy elements' by next to nothing, and Bi's in Bi₂Se₃ by over half.", "The remaining notes are on the crystal's structure and ground state.", "The ground state's two gaps alone don't show whether spin–orbit coupling has inverted the bands."], "caution": "The crystal's structure or ground state is in some doubt; see the notes after the results.", "structure": {"cell": {"a": 4.838, "c": 10.718}, "sites": [["Cs", "1a", 0, 0, 0], ["K", "1b", 0, 0, 0.5], ["Hg", "2d", "1/3", "2/3", 0.2797], ["Sb", "2d", "1/3", "2/3", 0.734]], "relaxed_in": "r²SCAN+rVV10", "starting_structure": "a calculated one from the Open Quantum Materials Database"}, "values": {"sites": {"Sb": {"isomer_shift_mm_per_s": 0.07, "quadrupole_coupling_mm_per_s": 14.22, "Vzz_1e21_V_per_m2": -32.4, "asymmetry": 0, "Vzz_axis": "along c"}}}, "ground_state": {"method": "r²SCAN+rVV10", "program": "our DFT code", "energy_above_hull_meV_per_atom": 0, "magnetic_order": "none"}, "repeats": [{"of": "a Mössbauer calculation", "report": ["Mössbauer parameters of ¹²¹Sb, by VASP in r²SCAN+rVV10, for the crystal at rest and without moments. Every atom is held where it was in our DFT code's calculation of the quadrupole splitting.", "Sb: quadrupole coupling eQVzz +14.09 mm/s, from Vzz = −32.1 along c and η = 0.", "Vzz is in 10²¹ V/m², and the coupling is for Q = −543 mb.", "Spin–orbit coupling is left out, which can move the gradients at and beside Hg and Sb.", "By ABINIT in r²SCAN, with every atom held where it was in our DFT code's calculation, the isomer shift of ¹²¹Sb is +0.20 mm/s at Sb. ABINIT freezes the core electrons, so it has a straight-line calibration of its own, which misses 16 measured sites by 0.62 mm/s on average.", "ABINIT's shift is for our DFT code's structure, and comes from a line of its own, fitted to nearly the same measured crystals. It leaves out the dispersion correction. The number of sites follows from the structure, which the repeat holds, so it isn't checked."]}], "notes_on_the_results": {"notes": ["By Löwdin's projections, Sb's valence shell holds 1.77 s and 4.22 p electrons, of which the p orbital along the axis of Vzz holds 1.62 electrons, and the two across it 1.30 each on average. These counts move charge from anions to cations, so they compare only between sites with like neighbours, and to about 0.03 electron. In our tests such counts followed large changes of a gradient, but not always those of about 10%. In a few test crystals an s electron was worth about −19 mm/s of shift, and a p electron +1.", "The remaining notes are on the crystal's structure and ground state.", "The ground state's bands, in r²SCAN+rVV10, touch or overlap only slightly, and that functional can close a real gap."]}, "run_times": {"this_property": ["Our DFT code, r²SCAN+rVV10 single point with electric field gradients, 2 runs (6 atoms): 11 s (882 k-points) and 15 s (1,944 k-points) on 16 vCPUs (Intel Xeon).", "Our DFT code, r²SCAN+rVV10 single point (6 atoms, 500 k-points): 30 s on 4 vCPUs (Intel Xeon).", "Together these used 8.9 vCPU-minutes."]}}